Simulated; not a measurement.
{"formula": "PdBe4Al", "space_group": "F-43m", "property": "orbital make-up of the electronic states", "method": {"name": "r²SCAN, with Löwdin's projections of the states", "program": "our DFT code", "known_error": "In our tests on 61 crystals, our DFT code and VASP agreed within 0.05 eV on a centre and 1 point on a share nine times in ten, but another choice of orbitals often changes a share by 10 to 60% of itself, and typically moves a centre by 0.1 eV, or by 0.3 for an early metal's d and 0.7 for a metal's p."}, "notes": ["Our DFT code projects the states on free atoms' orbitals, made orthogonal by Löwdin's method, and our own script averages over energy, so counts and shares are approximate.", "A shell's centre is the mean energy of the middle 80% of its filled states, over all its element's atoms, and its marks are the means around their 10% and 90% points. Its count includes its share of the bonds, so a formally empty shell has one too.", "Energies are from the Fermi level, and states are counted down to −12 eV, or −17 for Al 3p. A shell may have gaps between its marks, so its centre is a mean and needn't be a level. Weight in a distant band can pull a mark far out, and the centre too.", "Densities of states are of both spins, and are converged to about 5%, except beside narrow peaks and in dips. Those at the Fermi level are averaged over about 0.1 eV, so beside a steep edge they take in its tail."], "caution": "Some of these results are doubtful; see the notes after them.", "structure": {"cell": {"a": 6.188}, "sites": [["Pd", "4a", 0, 0, 0], ["Be", "16e", 0.6256, 0.6256, 0.6256], ["Al", "4c", 0.25, 0.25, 0.25]], "relaxed_in": "r²SCAN", "starting_structure": "a calculated one from the Open Quantum Materials Database"}, "values": {"filled_shells": {"Pd 4d": {"electrons_per_atom": 9.1, "centre_eV": -4.99, "lower_mark_eV": -6.8, "upper_mark_eV": -3.0}, "Al 3p": {"electrons_per_atom": 1.7, "centre_eV": -5.43, "lower_mark_eV": -9.1, "upper_mark_eV": -1.9}}, "states_at_the_fermi_level_per_eV_per_atom": 0.17, "mean_states_per_eV_per_atom_in_ranges_from_the_fermi_level": {"−1.5 to 0 eV": 0.13, "−0.3 to 0 eV": 0.16, "0 to 0.3 eV": 0.19, "0 to 1.5 eV": 0.18}, "shares_at_the_fermi_level_percent": {"Pd 4d": 21, "Al 3p": 13, "the rest": 65}, "states_at_the_fermi_level_per_eV_per_atom_of_its_element": {"Pd 4d": 0.22, "Al 3p": 0.14}}, "ground_state": {"method": "r²SCAN", "program": "our DFT code", "energy_above_hull_meV_per_atom": 0, "magnetic_order": "none"}, "notes_on_the_results": {"notes": ["Within 1.5 eV of the Fermi level the density of states, per eV and atom and averaged over about 0.1 eV, is highest (0.23) at +1.30 eV. Within 1.5 eV of the Fermi level it is lowest (0.092) at +0.95 eV.", "The rest of the states lies in shells that aren't named, such as most elements' outer s, or in no orbital, as between the atoms. At the Fermi level it is so large that the named shells are a poor description. Most metals' empty p shells aren't projected on, so their neighbours' counts and shares take in part of that weight."]}, "run_times": {"this_property": ["Our DFT code, r²SCAN single point with density of states (6 atoms, 10×10×10 k-mesh, 18×18×18 k-mesh for the density of states): 13 s on 4 vCPUs (Intel Xeon)."]}}